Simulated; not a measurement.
{"formula": "CsLiPb2Br6", "space_group": "R3", "property": "orbital make-up of the electronic states", "method": {"name": "r²SCAN+rVV10, with Löwdin's projections of the states", "program": "our DFT code", "known_error": "In our tests on 61 crystals, our DFT code and VASP agreed within 0.05 eV on a centre and 1 point on a share nine times in ten, but another choice of orbitals often changes a share by 10 to 60% of itself, and typically moves a centre by 0.1 eV, or by 0.3 for an early metal's d and 0.7 for a metal's p."}, "notes": ["Our DFT code projects the states on free atoms' orbitals, made orthogonal by Löwdin's method, and our own script averages over energy, so counts and shares are approximate.", "A shell's centre is the mean energy of the middle 80% of its filled states, over all its element's atoms, and its marks are the means around their 10% and 90% points. Its count includes its share of the bonds, so a formally empty shell has one too.", "Energies are from the valence-band top, and states are counted down to −17 eV. A shell may have gaps between its marks, so its centre is a mean and needn't be a level. Weight in a distant band can pull a mark far out, and the centre too.", "The shares of the highest filled and the lowest empty state are means over any states that are degenerate with them. Those within 0.3 eV can differ, since a flatter band nearby can outweigh that state.", "The rest of the states lies in shells that aren't named, such as most elements' outer s, or in no orbital, as between the atoms. Most metals' empty p shells aren't projected on, so their neighbours' counts and shares take in part of that weight.", "The empty d shell of Cs isn't projected on, so the other atoms' shares take in part of that weight.", "These states are calculated without spin–orbit coupling, which would split Br 4p, Cs 5p and Pb 6p.", "The remaining notes are on the crystal's structure and ground state.", "Without spin–orbit coupling, the gap in r²SCAN+rVV10 of a halide of Tl or Pb is typically about 10% too narrow.", "With spin–orbit coupling a gap in r²SCAN+rVV10 is usually too narrow, so it needn't be nearer the real one than the gap without."], "structure": {"cell": {"a": 7.672, "c": 20.8}, "sites": [["Cs", "3a", 0, 0, 0], ["Li", "3a", 0, 0, 0.4533], ["Pb", "3a", 0, 0, 0.264], ["Pb", "3a", 0, 0, 0.7861], ["Br", "9b", 0.0014, 0.319, 0.5299], ["Br", "9b", 0.0177, 0.5669, 0.0357]], "relaxed_in": "r²SCAN+rVV10", "starting_structure": "a calculated one from the Alexandria database"}, "values": {"filled_shells": {"Cs 5p": {"electrons_per_atom": 6.0, "centre_eV": -7.34, "lower_mark_eV": -7.4, "upper_mark_eV": -7.2}, "Pb 6s": {"electrons_per_atom": 2.0, "centre_eV": -6.72, "lower_mark_eV": -8.3, "upper_mark_eV": -0.9}, "Pb 6p": {"electrons_per_atom": 1.4, "centre_eV": null, "lower_mark_eV": null, "upper_mark_eV": -1.7}, "Br 4p": {"electrons_per_atom": 5.5, "centre_eV": -1.83, "lower_mark_eV": -3.2, "upper_mark_eV": -0.9}}, "shares_within_0.3_eV_of_the_valence_band_top_percent": {"Br 4p": 75, "Pb 6s": 22, "Pb 6p": 2, "the rest": 1}, "shares_within_0.3_eV_of_the_conduction_band_bottom_percent": {"Pb 6p": 78, "Br 4p": 9, "the rest": 13}, "shares_of_the_highest_filled_state_percent": {"Br 4p": 74, "Pb 6s": 25, "the rest": 1}, "shares_of_the_lowest_empty_state_percent": {"Pb 6p": 81, "Br 4p": 6, "the rest": 13}}, "ground_state": {"method": "r²SCAN+rVV10", "program": "our DFT code", "energy_above_hull_meV_per_atom": 85, "magnetic_order": "none"}, "notes_on_the_results": {"notes": ["Part of Pb 6p lies far down, among the s bands, which pull its lower mark down to −14.1 eV, and can pull its centre too, which comes out at −4.07 eV, so neither is given as a value.", "The highest energy at which Cs 5p holds most of the states is −7.27 eV, with no empty range between that and the next filled states."]}, "run_times": {"this_property": ["Our DFT code, r²SCAN+rVV10 single point with density of states (10 atoms, 4×4×4 k-mesh, 9×9×9 k-mesh for the density of states): 46 s on 16 vCPUs (Intel Xeon)."]}}